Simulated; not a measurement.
{"formula": "BaCdS2", "space_group": "Pnma", "property": "surface energy and band edges", "of": {"face": "(1 0 0)", "termination": "S (out of CdS), with Cd (out of CdS) at 1.63 Å and Ba at 1.74 Å beneath it as cut"}, "method": {"name": "r²SCAN+rVV10 on a slab", "program": "dft"}, "notes": ["The cut isn't flat, but goes round some atoms.", "The cut breaks 10.3 Ba–S (3.16 to 3.31 Å) and 3.4 Cd–S (2.85 Å) bonds per nm², besides 3.4 Cd–S (3.11 Å) contacts, for the two new faces together.", "The slab is bare and stoichiometric. A learned potential (PET-OMat) chose its cut and starting positions, from which r²SCAN+rVV10 relaxed it, with its middle held.", "The remaining notes are on the crystal's structure and ground state.", "The gap in r²SCAN+rVV10 is typically 20 to 30% too narrow, by our tests."], "caution": "Some of these results are doubtful; see the notes after them.", "values": {"surface_energy_J_per_m2": null, "ionisation_energy_eV": null, "electron_affinity_eV": null}, "structure": {"cell": {"a": 7.245, "b": 4.188, "c": 13.873}, "sites": [["Ba", "4c", 0.1296, 0.25, 0.142], ["Cd", "4c", 0.3866, 0.25, 0.8915], ["S", "4c", 0.1113, 0.25, 0.7452], ["S", "4c", 0.233, 0.25, 0.4762]], "relaxed_in": "r²SCAN+rVV10", "starting_structure": "a calculated one from the Materials Project", "slab": {"atoms": 48, "thickness_A": 21.7, "surface_cell": {"a": 4.19, "b": 13.87, "gamma": 90.0}}}, "ground_state": {"method": "r²SCAN+rVV10", "program": "dft", "energy_above_hull_meV_per_atom": 12, "magnetic_order": "none"}, "notes_on_the_results": {"notes": ["More than 3.5 Å below the face, neighbouring atoms move 0.6 Å against each other as the slab relaxes, so it may no longer be a piece of this crystal. So its figures are unreliable, and none is given as a value.", "The remaining notes are on the crystal's structure and ground state.", "The crystal's relaxation moved far from the starting structure.", "Learned potentials relaxed some other structures of this formula and put them higher, and DFT didn't calculate them, so one may still be lower."], "on_the_method": {"known_error": "None applies, since it gives no value."}}, "run_times": {"this_property": ["The learned potential PET-OMat, first guess at the structure, which DFT may not use (16 atoms): 9 s on 4 vCPUs (Intel Xeon).", "The learned potential PET-OMat, screening and relaxations of candidate slabs, 3 runs (at most 128 atoms): from 29 s (1 face) to 5.0 min (13 faces) on 16 vCPUs, summing to 7.0 min.", "r²SCAN+rVV10 relaxation in a fixed cell, 5 runs (cell with vacuum): from 15 s (16 atoms, 12 k-points, 8 steps) to 44 s (48 atoms, 8 k-points, 8 steps) on 16 vCPUs (AMD EPYC), summing to 2.2 min.", "r²SCAN+rVV10 single point, 5 runs (16 atoms): from 12 s (6 k-points, cell with vacuum) to 17 s (40 k-points) on 4 vCPUs (Intel Xeon), summing to 74 s.", "r²SCAN+rVV10 single point, 4 runs (cell with vacuum): from 12 s to 20 s (both of those: 32 atoms, 10 k-points) on 16 vCPUs, summing to 66 s.", "r²SCAN+rVV10 single point with band energies, 2 runs (cell with vacuum): 36 s (32 atoms, 15 k-points, bands at 26 k-points) and 49 s (48 atoms, 10 k-points, bands at 21 k-points) on 16 vCPUs (AMD EPYC).", "r²SCAN+rVV10 single point with band energies, 2 runs (16 atoms, bands at 1 k-point): 13 s (20 k-points) and 15 s (30 k-points) on 4 vCPUs (Intel Xeon).", "HSE06 single point, 2 runs (16 atoms): 17 s (30 k-points) and 19 s (6 k-points, cell with vacuum) on 16 vCPUs (AMD EPYC).", "Together these used 3.4 vCPU-hours.", "These runs were for 3 cuts of its faces together."]}}